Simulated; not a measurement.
{"formula": "ZnGaAlTe2Se2", "space_group": "P1", "property": "Pockels effect", "method": {"name": "r²SCAN perturbation theory for χ⁽²⁾, the Raman tensors and the Born charges, and r²SCAN+rVV10 finite displacements for the vibrations at Γ, in a clamped cell at 0 K and at low optical frequency", "program": "The DFT code, with our own scripts for combining those by Veithen, Gonze and Ghosez's formula", "known_error": "In our tests on ten bulk crystals with gaps over 1.5 eV in r²SCAN, a main entry was typically 16% from the measured one and 0.6 to 1.3 times it, but three or four times off against films of AlN and GaN, and other entries were rougher."}, "notes": ["r is in Voigt's notation, with x along a, y along b and z normal to both. Symmetry gives the entries that aren't listed, and all change sign in the inverted crystal.", "Each largest value is over all polarisations of the light and directions of the field. The field's sense, which isn't given, is the one that makes r positive, and its parts' signs follow that.", "A field E changes the refractive index n by −n³rE/2.", "The electrons' and the ions' parts are given for the six largest entries only.", "The values leave out spin–orbit coupling.", "The remaining notes are on the crystal's structure and ground state.", "The gap in r²SCAN+rVV10 is typically 20 to 30% too narrow, by our tests.", "With spin–orbit coupling a gap in r²SCAN+rVV10 is usually too narrow, so it needn't be nearer the real one than the gap without."], "structure": {"cell": {"a": 5.723, "b": 5.797, "c": 6.937, "alpha": 113.61, "beta": 113.95, "gamma": 90.07}, "sites": [["Zn", "1a", 0, 0, 0], ["Ga", "1a", 0.2709, 0.7668, 0.4972], ["Al", "1a", 0.4984, 0.5383, 0.9952], ["Te", "1a", 0.1018, 0.1502, 0.7266], ["Te", "1a", 0.8674, 0.3909, 0.2687], ["Se", "1a", 0.3927, 0.8989, 0.2526], ["Se", "1a", 0.6297, 0.6305, 0.741]], "relaxed_in": "r²SCAN+rVV10", "starting_structure": "a calculated one from the Open Quantum Materials Database"}, "values": {"largest_r_pm_per_V": 4.93, "largest_n3r_pm_per_V": 94.6, "largest_n3r_over_the_permittivity_along_the_field_pm_per_V": 9.46, "of_the_largest_r": {"light_polarised": "at θ = 55° from z and φ = 40° from x", "field": "at θ = 51° from z and φ = 41° from x", "electrons_part_pm_per_V": 4.33, "ions_part_pm_per_V": 0.6, "clamped_permittivity_along_the_field": 10.0, "vibrations_that_give_most": [{"frequency_cm-1": 112, "part_pm_per_V": 0.63, "kinetic_energy": "54% on Se, 22% on Ga and 20% on Te"}, {"frequency_cm-1": 200, "part_pm_per_V": -0.29, "kinetic_energy": "55% on Ga, 28% on Te and 12% on Se"}]}, "r_pm_per_V": {"r63": 3.57, "r52": 3.48, "r41": 3.44, "r11": 0.7, "r43": 0.65, "r22": 0.64, "r53": 0.59, "r42": -0.58, "r32": 0.58, "r23": -0.56, "r51": 0.46, "r13": 0.44, "r31": 0.38, "r33": -0.19, "r12": 0.16, "r62": -0.12, "r61": 0.1, "r21": -0.08}, "electrons_parts_pm_per_V": {"r63": 3.39, "r52": 3.3, "r41": 3.22, "r11": 0.44, "r43": 0.57, "r22": 0.53}, "ions_parts_pm_per_V": {"r63": 0.18, "r52": 0.18, "r41": 0.22, "r11": 0.26, "r43": 0.09, "r22": 0.1}, "refractive_indices_for_light_polarised": {"at θ = 83° from z and φ = 178° from x": 2.657, "at θ = 61° from z and φ = 84° from x": 2.677, "at θ = 30° from z and φ = −80° from x": 2.746}}, "ground_state": {"method": "r²SCAN+rVV10", "program": "dft", "energy_above_hull_meV_per_atom": 45, "magnetic_order": "none"}, "notes_on_the_results": {"notes": ["The electrons' response keeps r²SCAN's own gap, which is about 1.9 eV on its k-mesh, though a mesh can miss the band edges. The cell is clamped, as above its acoustic resonances, so the part that a piezoelectric strain adds is left out.", "The product n³r is largest for about the same light and field as r.", "The ratio of n³r to the clamped permittivity along the field is largest for about the same light and field as r."]}, "run_times": {"this_property": ["r²SCAN DFPT Raman tensors and χ⁽²⁾ with their ground state (7 atoms, 4×4×4 k-mesh, 294-point k-mesh for the density and further k-points of its own for the field's response): 21 min on 16 vCPUs (Intel Xeon).", "r²SCAN+rVV10 finite-difference Γ-point phonons with their ground state (7 atoms, 96 k-points): 3.1 min on 16 vCPUs (Intel Xeon).", "r²SCAN DFPT permittivity and Born charges with their ground state (7 atoms, 96 k-points, further k-points of its own for the field's response): 99 s on 16 vCPUs (Intel Xeon).", "Together these used 6.9 vCPU-hours."]}}